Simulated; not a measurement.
{"formula": "Sr2PdSi3", "space_group": "Fmmm", "property": "plasma frequency and Fermi velocity", "method": {"name": "r²SCAN", "program": "The DFT code and BoltzTraP2 26.3.1", "known_error": "In our tests on 28 metals, its plasma frequencies missed the measured ones by 13% in the median and were mostly too high, most of all in the magnets Fe and FeSn, at 1.7 and 2.6 times the measured."}, "notes": ["BoltzTraP2 interpolated the bands from 911 irreducible k-points. The sums over the Fermi surface are at 300 K, without spin–orbit coupling. The plasma frequency is Drude's, unscreened. All electrons are taken to have one mean free path λ, which isn't calculated. Correlations that make electrons heavier are left out."], "values": {"plasma_frequency_eV": 2.99, "rms_fermi_velocity_1e5_m_per_s": 4.69, "resistivity_times_mean_free_path_1e-16_ohm_m2": 27.6, "lowest_plasma_frequency_eV": 1.7, "highest_plasma_frequency_eV": 3.61, "resistivity_times_mean_free_path_along_best_axis_1e-16_ohm_m2": 19.9, "resistivity_times_mean_free_path_along_worst_axis_1e-16_ohm_m2": 63.7}, "structure": {"cell": {"a": 8.326, "b": 9.253, "c": 14.421}, "sites": [["Sr", "8f", 0.25, 0.25, 0.25], ["Sr", "8h", 0, 0.2466, 0], ["Pd", "8i", 0, 0, 0.1671], ["Si", "8i", 0, 0, 0.3345], ["Si", "16n", 0.2481, 0, 0.4172]], "relaxed_in": "r²SCAN", "starting_structure": "a calculated one from the Alexandria database"}, "ground_state": {"method": "r²SCAN", "program": "dft", "energy_above_hull_meV_per_atom": 0, "magnetic_order": "none"}, "notes_on_the_results": {"notes": ["The plasma frequency is 3.61 eV along c, 3.29 along a and 1.70 along b, with a root mean square of 2.99. On their own k-mesh, these sums have 0.36 states per eV and atom at the Fermi level.", "The resistivity times λ is 19.9 × 10⁻¹⁶ Ω m² along c, 23.5 along a and 63.7 along b, with a harmonic mean of 27.6."]}, "run_times": {"this_property": ["r²SCAN single point with band energies, 7 runs (12 atoms, 189 k-points): from 10 s (bands at 62 k-points) to 26 s (bands at 911 k-points) on 16 vCPUs (AMD EPYC), summing to 2.3 min.", "BoltzTraP2, band interpolation and Boltzmann transport, 4 runs (12 atoms, 6 bands): from 4 s (62 irreducible k-points) to 8 s (911 irreducible k-points) on 4 vCPUs (AMD EPYC), summing to 21 s.", "Together these used 38 vCPU-minutes."]}}